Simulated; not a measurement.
{"formula": "Cs2AgScI6", "space_group": "Fm-3m", "property": "band gap", "method": {"name": "HSE06, without phonons or spin–orbit coupling, but for the values that name the coupling", "program": "dft", "known_error": "In our tests on 80 compounds of Cu or Ag, HSE06 missed the measured gap by 0.35 eV on average, and was usually too narrow."}, "notes": ["The change that spin–orbit coupling makes to the gap is from HSE06 made self-consistent with it."], "structure": {"cell": {"a": 11.728}, "sites": [["Cs", "8c", 0.25, 0.25, 0.25], ["Ag", "4a", 0, 0, 0], ["Sc", "4b", 0.5, 0.5, 0.5], ["I", "24e", 0.2546, 0, 0]], "relaxed_in": "r²SCAN+rVV10", "starting_structure": "a calculated one from the Open Quantum Materials Database"}, "values": {"band_gap_eV": 3.13, "gap_type": "indirect", "valence_top_at": "L", "conduction_bottom_at": "X", "least_direct_gap_eV": 3.17, "least_direct_gap_at": "X", "band_gap_with_spin_orbit_eV": 2.85, "least_direct_gap_with_spin_orbit_eV": 3.1}, "ground_state": {"method": "r²SCAN+rVV10", "program": "dft", "energy_above_hull_meV_per_atom": 21, "band_gap_eV": 2.46, "band_gap_with_spin_orbit_eV": 2.23, "magnetic_order": "none"}, "run_times": {"this_property": ["HSE06 single point with band energies (10 atoms, 3×3×3 k-mesh, bands at 4 k-points): 17 s on 16 vCPUs (Intel Xeon).", "HSE06 single point (10 atoms, 2×2×2 k-mesh): 11 s on 16 vCPUs (AMD EPYC).", "HSE06+SOC single point (10 atoms, 2×2×2 k-mesh): 43 s on 16 vCPUs (Intel Xeon).", "Together these used 19 vCPU-minutes."]}}